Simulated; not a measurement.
{"formula": "CsPbBeCl5", "space_group": "C2/c", "property": "orbital make-up of the electronic states", "method": {"name": "r²SCAN+rVV10, with Löwdin's projections of the states", "program": "our DFT code", "known_error": "In our tests on 61 crystals, our DFT code and VASP agreed within 0.05 eV on a centre and 1 point on a share nine times in ten, but another choice of orbitals often changes a share by 10 to 60% of itself, and typically moves a centre by 0.1 eV, or by 0.3 for an early metal's d and 0.7 for a metal's p."}, "notes": ["Our DFT code projects the states on free atoms' orbitals, made orthogonal by Löwdin's method, and our own script averages over energy, so counts and shares are approximate.", "A shell's centre is the mean energy of the middle 80% of its filled states, over all its element's atoms, and its marks are the means around their 10% and 90% points. Its count includes its share of the bonds, so a formally empty shell has one too.", "Energies are from the valence-band top, and states are counted down to −17 eV. A shell may have gaps between its marks, so its centre is a mean and needn't be a level. Weight in a distant band can pull a mark far out, and the centre too.", "The shares of the highest filled and the lowest empty state are means over any states that are degenerate with them. Those within 0.3 eV can differ, since a flatter band nearby can outweigh that state.", "The rest of the states lies in shells that aren't named, such as most elements' outer s, or in no orbital, as between the atoms. Most metals' empty p shells aren't projected on, so their neighbours' counts and shares take in part of that weight.", "The empty d shell of Cs isn't projected on, so the other atoms' shares take in part of that weight.", "These states are calculated without spin–orbit coupling, which would split Cs 5p and Pb 6p.", "The remaining notes are on the crystal's structure and ground state.", "Without spin–orbit coupling, the gap in r²SCAN+rVV10 of a halide of Tl or Pb is typically about 10% too narrow.", "With spin–orbit coupling a gap in r²SCAN+rVV10 is usually too narrow, so it needn't be nearer the real one than the gap without."], "values": {"filled_shells": {"Cs 5p": {"electrons_per_atom": 6.0, "centre_eV": -6.54, "lower_mark_eV": -6.7, "upper_mark_eV": -6.1}, "Pb 6s": {"electrons_per_atom": 2.0, "centre_eV": -6.1, "lower_mark_eV": -7.8, "upper_mark_eV": -0.5}, "Pb 6p": {"electrons_per_atom": 1.2, "centre_eV": null, "lower_mark_eV": null, "upper_mark_eV": -1.7}, "Cl 3p": {"electrons_per_atom": 5.5, "centre_eV": -1.91, "lower_mark_eV": -3.7, "upper_mark_eV": -0.9}}, "shares_within_0.3_eV_of_the_valence_band_top_percent": {"Cl 3p": 78, "Pb 6s": 20, "the rest": 2}, "shares_within_0.3_eV_of_the_conduction_band_bottom_percent": {"Pb 6p": 74, "Cl 3p": 9, "the rest": 17}, "shares_of_the_highest_filled_state_percent": {"Cl 3p": 77, "Pb 6s": 21, "the rest": 2}, "shares_of_the_lowest_empty_state_percent": {"Pb 6p": 77, "Cl 3p": 7, "the rest": 16}}, "structure": {"cell": {"a": 9.118, "b": 12.429, "c": 9.697, "beta": 117.05}, "sites": [["Cs", "4e", 0, 0.3628, 0.25], ["Pb", "4a", 0, 0, 0], ["Be", "4e", 0, 0.6941, 0.25], ["Cl", "4e", 0, 0.1025, 0.25], ["Cl", "8f", 0.1065, 0.2146, 0.6454], ["Cl", "8f", 0.1718, 0.4009, 0.9213]], "relaxed_in": "r²SCAN+rVV10", "starting_structure": "a calculated one from the Alexandria database"}, "ground_state": {"method": "r²SCAN+rVV10", "program": "our DFT code", "energy_above_hull_meV_per_atom": 90, "magnetic_order": "none"}, "notes_on_the_results": {"notes": ["Part of Pb 6p lies far down, among the s bands, which pull its lower mark down to −14.2 eV, and can pull its centre too, which comes out at −4.36 eV, so neither is given as a value.", "The highest energy at which Cs 5p holds most of the states is −6.30 eV, and the next band begins 1.80 eV above that."]}, "run_times": {"this_property": ["Our DFT code, r²SCAN+rVV10 single point with density of states (16 atoms, 48 k-points, 448-point k-mesh for the density of states): 22 s on 16 vCPUs (AMD EPYC)."]}}